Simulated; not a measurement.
{"formula": "Si", "space_group": "Fd-3m", "property": "point defect", "of": {"defect": "B on Si's site"}, "method": {"name": "HSE06 supercell at one k-point, with the atoms relaxed from where r²SCAN left them after a search in PBEsol, and corrected for its size, with r²SCAN's changes of energy in a larger supercell of 128 atoms", "program": "VASP 6.6.1, with our DFT code for the band gap and the permittivities, and pydefect 0.10.1 for the correction", "known_error": "Only two deep acceptors' levels were checked, which were 0.06 and 0.13 eV deeper than measured; those tests had no larger supercell and no relaxation in the hybrid."}, "notes": ["Charges from +1 to −1 were calculated, in a supercell of 54 atoms whose images lie 11.5 Å apart. There, at one mean-value k-point, away from Γ, VASP relaxed seven defect structures with PBEsol, and then, with r²SCAN, the best at each charge that the defect held. A relaxation stops, often at its first step in the second functional, once it is predicted to gain under 4 meV more in the first or 8 meV in the second, and that gain is counted. One that runs out of steps may have up to 50 meV left. The size correction (after Kumagai and Oba) uses a static permittivity of 11.7.", "Only the nearest neighbours are listed, so longer bonds may be left out.", "A shallow level's depth isn't the hybrid's own, since the model takes its mass and permittivity from the study in r²SCAN."], "caution": "Some of these results are doubtful; see the notes after them.", "structure": {"origin_choice": 2, "cell": {"a": 5.444}, "sites": [["Si", "8a", 0.125, 0.125, 0.125]], "relaxed_in": "r²SCAN", "starting_structure": "a measured one from the Crystallography Open Database"}, "values": {"host_band_gap_eV": 1.15, "stable_charges": [0, -1], "transition_levels": [{"charges": "0/-1", "above_valence_band_eV": 0.05, "below_conduction_band_eV": 1.09, "kind": "shallow acceptor"}]}, "measured": ["Measured on Si (diamond, Fd-3m): defect level above the valence band 0.045 eV (for B, acceptor).", "Measured on Si (Fd-3m): defect level above the valence band 0.045 eV (for B, shallow acceptor).", "Measured on Si (Fd-3m): defect level above the valence band 0.044 eV (for B, acceptor, substitutional).", "Measured on Si (cubic, Fd-3m): defect level above the valence band 44 meV, or 0.044 eV (for B, 298 K, acceptor)."], "ground_state": {"method": "r²SCAN", "program": "our DFT code", "energy_above_hull_meV_per_atom": 0, "magnetic_order": "none"}, "notes_on_the_results": {"notes": ["VASP then relaxed the perfect cell and two of the defect's structures in HSE06, on the same lattice. The perfect cell's atoms hardly moved. The valence-band top is the perfect cell's highest level, moved by r²SCAN's step from its k-point to the true top, and the gap of 1.1 eV is HSE06's by our DFT code.", "With r²SCAN, VASP also relaxed the states that are stable or nearly so in a larger supercell, of 128 atoms whose images lie 15.4 Å apart, and corrected them likewise. That changed their energies by −0.08 eV at −1. HSE06 wasn't run in that cell, and its energies at those charges are given the same changes.", "As the Fermi level rises through the gap, the defect's charge goes from 0 to −1. (0/−1) is shallow: no deeper state of its hole was found, and a hydrogen-like model with a calculated band mass of 0.52 free-electron masses binds it by roughly 0.052 eV. No positive state was found to be stable in the gap.", "Counting from the valence-band top, the study from r²SCAN's energies, in the same gap, has (0/−1) shallow, about 0.052 eV from the valence-band top by a hydrogen-like model.", "At a charge of −1, it has 4 Si at 2.10 Å, where Si had 4 Si at 2.36 Å.", "In HSE06 some of the charge is in a band at a charge of 0, so that state is left out.", "The defect's own relaxation in HSE06 gained 0.00 eV at −1.", "These further numbers aren't settled. A state at a charge of 0 isn't counted, since some of the charge is in a band. If it is counted, then by HSE06's own states, at 0 and −1, (0/−1) lies 0.13 eV above the valence-band top. The energy of so spread a hole depends on the cell. At its one k-point, the perfect crystal's highest filled level lies 0.16 eV below the valence-band top, and the hole gains up to 0.12 eV by exchange with itself.", "The remaining notes are on the crystal's structure and ground state.", "At its size, the gap in r²SCAN is typically 20 to 40% too narrow, by our tests, and can be under half the real one."]}, "run_times": {"this_property": ["Our DFT code, r²SCAN single point (2 atoms, 6×6×6 k-mesh): 5 s on 4 vCPUs (Intel Xeon).", "Our DFT code, HSE06 single point with band energies (2 atoms, 7×7×7 k-mesh, bands at 3 k-points): 4 s on 16 vCPUs (Intel Xeon).", "Our DFT code, r²SCAN single point with band energies (2 atoms, 432 k-points, bands at 4 k-points): 5 s on 4 vCPUs (Intel Xeon).", "Our DFT code, r²SCAN DFPT Γ-point phonons, permittivity and Born charges with their ground state (2 atoms, 7×7×7 k-mesh, 12×12×12 k-mesh for the density and further k-points of its own for the field's response): 14 s on 4 vCPUs (Intel Xeon).", "pydefect, finite-size charge corrections, 8 runs: 2 to 3 s each on 4 vCPUs (AMD EPYC), summing to 19 s.", "Its runs, timed or not, include those on the perfect crystal, and the semilocal search for the defect's structures."]}}